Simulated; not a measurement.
{"formula": "SmCoGa5", "space_group": "P4/mmm", "property": "surface energy and work function", "of": {"face": "(1 0 0)", "termination": "half a plane of Ga, with SmCoGa2 at 2.11 Å beneath it as cut"}, "method": {"name": "r²SCAN on a slab", "program": "our DFT code", "known_error": "In our r²SCAN tests, work functions were 0.2 eV too low on average and up to 0.7 (37 faces of 16 crystals), and five elements' mean surface energies within 21% of measurement; compounds' are untested."}, "notes": ["The slab has no spin, so any moment that Co would take up at the face is left out.", "The surface stress is rough: in our test on one face of a metal, it went from 0.8 to 1.9 N/m with the mesh and the thickness.", "The cut leaves half of one plane on each side, and a face that ends in a whole plane can have very different values.", "The cut breaks 31.2 Ga–Ga (2.53 to 3.01 Å), 13.9 Sm–Ga (2.98 to 3.01 Å) and 6.9 Co–Ga (2.46 Å) bonds per nm², for the two new faces together.", "The slab is bare and stoichiometric. A learned potential (PET-OMat) chose its cut and starting positions, from which r²SCAN relaxed it. A reconstruction may have been missed, and no other thickness was tried.", "The remaining notes are on the crystal's structure and ground state.", "Sm is calculated as trivalent, with its 4f electrons held in the core, so their moment and levels are left out. Its PAW file is pslibrary's, regenerated with an added f projector that was set by agreement with VASP.", "r²SCAN puts the magnetic metals Cr, Fe and Co too low in energy beside many of their compounds, so one that has been made can seem unstable, most of all where that element is among its competing phases."], "values": {"surface_energy_J_per_m2": 1.27, "work_function_eV": 4.25, "tensile_surface_stress_averaged_over_directions_N_per_m": 1.1, "outer_atoms_move_out_from_slab_middle_A": {"Ga": {"least": -0.22, "greatest": 0.21}}}, "structure": {"cell": {"a": 4.216, "c": 6.839}, "sites": [["Sm", "1a", 0, 0, 0], ["Co", "1b", 0, 0, 0.5], ["Ga", "1c", 0.5, 0.5, 0], ["Ga", "4i", 0, 0.5, 0.3147]], "relaxed_in": "r²SCAN", "starting_structure": "a calculated one from the Materials Project", "slab": {"atoms": 56, "thickness_A": 16.9, "surface_cell": {"a": 6.84, "b": 8.43, "gamma": 90.0}}}, "ground_state": {"method": "r²SCAN", "program": "our DFT code", "energy_above_hull_meV_per_atom": 8, "magnetic_order_without_4f_moments": "none"}, "notes_on_the_results": {"notes": ["Another cut of this face gives 1.28 J/m², as the mean of its two sides."]}, "run_times": {"this_property": ["The learned potential PET-OMat, first guess at the structure, which DFT may not use (7 atoms): 7 s on 4 vCPUs (Intel Xeon).", "The learned potential PET-OMat, screening and relaxations of candidate slabs, 3 runs (at most 112 atoms): from 44 s (1 face) to 3.6 min (13 faces) on 16 vCPUs, summing to 5.2 min.", "Our DFT code, r²SCAN relaxation in a fixed cell, 5 runs (cell with vacuum): from 19 s (14 atoms, 81 k-points, 4 steps) to 3.0 min (56 atoms, 30 k-points, 6 steps) on 16 vCPUs (Intel Xeon), summing to 9.9 min.", "Our DFT code, r²SCAN single point, 4 runs: from 35 s (7 atoms, 1,690 k-points) to 1.9 min (14 atoms, 169 k-points, cell with vacuum) on 4 vCPUs (Intel Xeon), summing to 5.0 min.", "Our DFT code, r²SCAN single point, 6 runs: from 26 s (14 atoms, 896 k-points) to 3.0 min (56 atoms, 56 k-points, cell with vacuum) on 16 vCPUs, summing to 7.6 min.", "Together these used 6.4 vCPU-hours.", "These runs were for 5 cuts of its faces together."]}}